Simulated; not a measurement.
{"formula": "Cs2RbGa9", "space_group": "I-4m2", "property": "effective masses", "method": {"name": "r²SCAN without spin–orbit coupling or phonons, as the bare bands' conductivity masses, averaged over each edge's carriers at 300 K", "program": "The DFT code and BoltzTraP2 26.3.1", "known_error": "In our tests against HSE06 with spin–orbit coupling, r²SCAN's mean masses were 8% off for the electrons of 12 semiconductors and 13% off for the holes of nine, which were mostly too light."}, "notes": ["A carrier's mass is the harmonic mean over directions.", "The distance to the next band is the least at one k-point, among the states within 0.1 eV of the edge.", "Coordinates of k are in the reciprocal axes of the conventional cell."], "caution": "The crystal's structure or ground state is in some doubt; see the notes after the results.", "structure": {"cell": {"a": 6.38, "c": 15.066}, "sites": [["Cs", "4e", 0, 0, 0.1231], ["Rb", "2c", 0, 0.5, 0.25], ["Ga", "2d", 0, 0.5, 0.75], ["Ga", "8i", 0.192, 0, 0.3599], ["Ga", "8i", 0.2914, 0, 0.5256]], "relaxed_in": "r²SCAN", "starting_structure": "a calculated one from the Open Quantum Materials Database"}, "values": {"electron_mass_mₑ": 0.19, "electron_masses_by_direction_mₑ": {"in the ab plane": 0.14, "along c": 0.45}, "electron_density_of_states_mass_mₑ": 0.48, "effective_density_of_conduction_states_at_300_K_per_cm3": 8.2e+18, "conduction_bottom_at": "near k = (0.39, 0.39, 1)", "distance_to_the_next_conduction_band_eV": 0.56, "hole_mass_mₑ": 0.23, "hole_masses_by_direction_mₑ": {"in the ab plane": 0.17, "along c": 0.89}, "hole_density_of_states_mass_mₑ": 1.7, "effective_density_of_valence_states_at_300_K_per_cm3": 5.6e+19, "valence_top_at": "near k = (0.37, 0.37, 0)", "distance_to_the_next_valence_band_eV": 0.44}, "ground_state": {"method": "r²SCAN", "program": "dft", "energy_above_hull_meV_per_atom": 0, "magnetic_order": "none"}, "notes_on_the_results": {"notes": ["The valence band comes within 0.02 eV of its top at a point near k = (0.38, 0, 1) too.", "The remaining notes are on the crystal's structure and ground state.", "In r²SCAN, a gap as narrow as this crystal's is often half the real one, or less."]}, "run_times": {"this_property": ["r²SCAN single point with band energies, 2 runs (12 atoms, 75 k-points): 10 s (bands at 1 k-point) and 18 s (bands at 27 k-points) on 4 vCPUs (AMD EPYC).", "r²SCAN single point with band energies, 5 runs (12 atoms, 75 k-points): from 20 s (bands at 248 k-points) to 55 s (bands at 320 k-points) on 16 vCPUs (AMD EPYC), summing to 2.6 min.", "BoltzTraP2, band interpolation and Boltzmann transport (12 atoms, 4 bands, 641 irreducible k-points): 11 s on 4 vCPUs (Intel Xeon).", "Together these used 45 vCPU-minutes."]}}